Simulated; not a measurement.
{"formula": "Cs2AgLuCl6", "space_group": "Fm-3m", "property": "spin–orbit splittings at the band edges", "method": {"name": "r²SCAN with spin–orbit coupling", "program": "dft", "known_error": "In our tests on 11 semiconductors with no atom heavier than tellurium, r²SCAN's split-off energies were typically 5% under the measured ones (in Carrier and Wei, arXiv:cond-mat/0403409), while its gaps are usually too narrow, and its spin splittings have had only one test against measurement (Sakano et al., arXiv:1205.3005)."}, "notes": ["The bands, and so the gap, were made self-consistent with spin–orbit coupling, with no atom moved.", "The crystal has an inversion, which with time reversal keeps every level twofold, so no band's spins are split.", "The remaining notes are on the crystal's structure and ground state.", "r²SCAN+rVV10 puts Cu's and Ag's filled d levels too high, so such a compound's gap is typically 1 to 2 eV too narrow, and can close."], "values": {"r²SCAN_gap_without_the_coupling_eV": 4.29, "r²SCAN_gap_with_the_coupling_eV": 4.24, "valence_top_at": "L", "conduction_bottom_at": "Γ", "valence_spin_splitting_meV": 0, "valence_spin_splitting_coefficient_α_eV_Å": 0, "conduction_spin_splitting_meV": 0, "conduction_spin_splitting_coefficient_α_eV_Å": 0}, "structure": {"cell": {"a": 10.534}, "sites": [["Cs", "8c", 0.25, 0.25, 0.25], ["Ag", "4a", 0, 0, 0], ["Lu", "4b", 0.5, 0.5, 0.5], ["Cl", "24e", 0.2563, 0, 0]], "relaxed_in": "r²SCAN+rVV10", "starting_structure": "a calculated one from the Materials Project"}, "ground_state": {"method": "r²SCAN+rVV10", "program": "dft", "energy_above_hull_meV_per_atom": 0, "magnetic_order": "none"}, "notes_on_the_results": {"notes": ["Without the coupling, neither edge is a threefold level that lies clear of the other bands, so no split-off energy is given."]}, "run_times": {"this_property": ["r²SCAN single point, 2 runs (10 atoms): 6 s (3×3×3 k-mesh) and 8 s (5×5×5 k-mesh) on 4 vCPUs (Intel Xeon).", "r²SCAN single point with band energies, 3 runs (10 atoms, 3×3×3 k-mesh): from 7 s (bands at 5 k-points) to 13 s (bands at 21 k-points) on 4 vCPUs (Intel Xeon), summing to 28 s.", "r²SCAN+SOC single point with band energies (10 atoms, 3×3×3 k-mesh, with a search for the band edges over many further k-points): 6 s on 16 vCPUs (Intel Xeon).", "Together these used 4.4 vCPU-minutes."]}}